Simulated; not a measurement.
{"formula": "Sr2Pd2In", "space_group": "Fdd2", "property": "Bader charges", "method": {"name": "r²SCAN, with Bader's analysis of the density", "program": "our DFT code", "known_error": "In our tests on over 100 crystals, our DFT code's and VASP's mean charges of an element differed by 0.01 e in the median, and by about 0.3 e at most, in perchlorates, where our DFT code's match a calculation with all the electrons."}, "notes": ["A Bader charge is not an oxidation state: in a salt it's usually smaller, and in an alloy it also counts how the atoms share the space.", "Our own script averages the atoms' charges, and gives any maximum of the density on a bond between two like atoms of a non-metal or metalloid to those atoms.", "Electrons between the atoms, as in an electride, count as an atom's unless the density has a maximum there."], "caution": "The crystal's structure or ground state is in some doubt; see the notes after the results.", "values": {"mean_charges_e": {"Sr": 1.32, "Pd": -1.14, "In": -0.36}, "mean_basin_volumes_Å3": {"Sr": 20.8, "Pd": 29.2, "In": 30.2}}, "structure": {"cell": {"a": 10.52, "b": 16.475, "c": 6.012}, "sites": [["Sr", "16b", 0.0812, 0.2004, 0], ["Pd", "16b", 0.0798, 0.1277, 0.5026], ["In", "8a", 0, 0, 0.2533]], "relaxed_in": "r²SCAN", "starting_structure": "a guess, made by putting other elements into another crystal's structure, and relaxing or resizing it with learned potentials"}, "ground_state": {"method": "r²SCAN", "program": "our DFT code", "energy_above_hull_meV_per_atom": 20, "magnetic_order": "none"}, "notes_on_the_results": {"notes": ["The remaining notes are on the crystal's structure and ground state.", "The crystal lies 20 meV per atom above another structure of this formula, a measured one (COD 7222639) in space group C2/c."]}, "run_times": {"this_property": ["Our DFT code, r²SCAN single point with Bader charges (10 atoms, 324 k-points): 93 s on 4 vCPUs (Intel Xeon)."]}}